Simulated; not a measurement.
{"formula": "Ca2VIr3", "space_group": "P6_3/mmc", "property": "Mössbauer parameters", "of": {"nucleus": "193Ir"}, "method": {"name": "r²SCAN", "program": "dft", "known_error": "These runs use's own PAW data, which differ from the ground state's."}, "notes": ["Spin–orbit coupling is left out, which can move the gradients at and beside Ir. In our tests it moved some heavy elements' by next to nothing, and Bi's in Bi₂Se₃ by over half."], "values": {"sites": {"Ir": {"isomer_shift_mm_per_s": 1.59, "quadrupole_splitting_mm_per_s": 5.63, "Vzz_1e21_V_per_m2": 35.3, "asymmetry": 0.46, "Vzz_axis": "along c"}}}, "structure": {"cell": {"a": 5.537, "c": 7.915}, "sites": [["Ca", "4f", "1/3", "2/3", 0.0687], ["V", "2a", 0, 0, 0], ["Ir", "6h", 0.8303, 0.6606, 0.25]], "relaxed_in": "r²SCAN", "starting_structure": "a guess, made by putting other elements into another crystal's structure, and relaxing or resizing it with learned potentials"}, "ground_state": {"method": "r²SCAN", "program": "dft", "energy_above_hull_meV_per_atom": 0, "magnetic_order": "none", "kind_of_order_is_decided_in_this_method": false}, "notes_on_the_results": {"notes": ["The parameters are for atoms at rest. Velocities are for the γ ray of 73 keV. The splitting has the sign of eQVzz, for the ground level's tabulated quadrupole moment Q of +751 mb (Stone, IAEA, INDC(NDS)-0833, 2021).", "By Löwdin's projections in the DFT code, Ir's d orbitals hold 8.06 electrons, and dxy + dx²−y² − (dxz + dyz)/2 − dz² is −0.05, with z along the axis of Vzz. These counts move charge from anions to cations, so they compare only between sites with like neighbours, and to about 0.03 electron. A positive imbalance makes Vzz more positive, but uneven p orbitals, which aren't counted, often outweigh it.", "The isomer shift is against Ir metal, from the density at the nucleus by a straight line that is fitted to the measured shifts of 7 sites. So few sites make the known error itself unsure, and five of them are complex ions, which we calculated in salts of our own choice."]}, "run_times": {"this_property": ["r²SCAN single point with electric field gradients (12 atoms, 1,152 k-points): 60 s on 4 vCPUs (Intel Xeon).", "r²SCAN single point with electric field gradients on a coarser k-mesh as a check (12 atoms, 567 k-points): 26 s on 4 vCPUs (Intel Xeon).", "r²SCAN single point (12 atoms, 648 k-points): 32 s on 4 vCPUs (AMD EPYC).", "Together these used 7.9 vCPU-minutes."]}}